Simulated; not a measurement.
{"formula": "WO3", "space_group": "Pbcn", "property": "point defect", "of": {"defect": "interstitial Cu"}, "method": {"name": "r²SCAN supercell at one k-point, searched from several starting structures in PBEsol, relaxed in VASP, given its energies by single points in our DFT code, corrected for its size, and set against HSE06's band edges", "program": "VASP 6.6.1 for the supercells' structures, with our DFT code for their energies, our DFT code for the band edges and the permittivity, and pydefect 0.10.1 for the correction", "known_error": "This sort of defect wasn't checked systematically, but donors' levels deeper than 0.1 eV were 0.4 eV from measured ones on average, and anion vacancies' 0.6 eV; formation energies were 0.5 eV off for Schottky and Frenkel pairs, nearly all in halides, and a like calculation of neutral oxygen vacancies was 0.8 eV off. All those tests but the oxygen vacancies' had VASP's energies for the supercells, and not our DFT code's. The cells weren't relaxed again in our DFT code, which would usually change the energies only slightly. A capture's relaxation and emission peak are more sensitive to that."}, "notes": ["Charges from +3 to −1 were calculated, in a supercell of 64 atoms whose images lie 10.5 Å apart. There, at one mean-value k-point, away from Γ, VASP relaxed 16 defect structures with PBEsol, and then, with r²SCAN, the best at each charge that the defect held. A relaxation stops, often at its first step in the second functional, once it is predicted to gain under 4 meV more in the first or 8 meV in the second, and that gain is counted. One that runs out of steps may have up to 50 meV left. The size correction (after Kumagai and Oba) uses a static permittivity of 11 to over 200 by axis.", "The remaining notes are on the crystal's structure and ground state.", "A measured crystal that otherwise matches it is reported with a distortion to a lower symmetry, which the calculated one lacks.", "The gap in r²SCAN is typically 20 to 30% too narrow, by our tests."], "values": {"host_band_gap_eV": 2.88, "stable_charges": [3, 2, 1, 0], "further_charges_may_be_stable": true, "transition_levels": [{"charges": "+3/+2", "above_valence_band_eV": 0.82, "below_conduction_band_eV": 2.06}, {"charges": "+2/+1", "above_valence_band_eV": 2.4, "below_conduction_band_eV": 0.48}, {"charges": "+1/0", "above_valence_band_eV": null, "below_conduction_band_eV": null}], "formation_energy_with_fermi_level_at_valence_band_top_eV": {"+3": -5.2, "+2": -4.38, "+1": -1.97, "0": null}, "formation_energy_with_fermi_level_in_mid_gap_eV": -1.5, "growth_for_these_energies": {"favours_the_defect": "most", "chemical_potentials_from_elements_at_0_K_eV": {"Cu": 0.0}, "in_equilibrium_with": ["elemental Cu"]}, "unpaired_electrons": {"+3": 0, "+2": 1, "+1": 0}, "capture_of_a_carrier": {"charge_before": 3, "captures": "electron", "zero_phonon_line_eV": 2.06, "relaxation_energy_eV": null, "mean_phonon_energy_meV": null, "huang_rhys_factor": null, "classical_barrier_to_nonradiative_capture_eV": null, "emission_peak_if_radiative_eV": null, "emission_width_at_300_K_eV": null}}, "structure": {"cell": {"a": 7.338, "b": 7.769, "c": 7.58}, "sites": [["W", "8d", 0.2482, 0.2181, 0.0279], ["O", "8d", 0.0004, 0.2206, 0.9655], ["O", "8d", 0.2144, 0.2424, 0.2594], ["O", "8d", 0.2181, 0.4948, 0.0122]], "relaxed_in": "r²SCAN", "starting_structure": "a calculated one from the Materials Project"}, "ground_state": {"method": "r²SCAN", "program": "our DFT code", "energy_above_hull_meV_per_atom": 0, "magnetic_order": "none"}, "notes_on_the_results": {"notes": ["Aligned by the mean electrostatic potential, HSE06's valence-band top lies 0.68 eV below r²SCAN's, and its conduction-band bottom 0.30 eV above r²SCAN's, whose gap is 1.90 eV with the supercell's settings. These values leave out spin–orbit coupling, which narrows the ground state's gap by 0.07 eV. Unless it is said below, a deep level stays put while those edges move, so its depth changes by that edge's shift.", "The formation energies and levels are from single points in our DFT code with r²SCAN, at the same k-point, on the structures that VASP relaxed: the perfect cell's and the defect's at charges of +3, +2 and +1. The elements' energies are our DFT code's too, as the chemical potentials are. The structures, the spins, the orbitals that decide which states count, the band masses and the relaxation that follows a capture are VASP's. So are r²SCAN's own gap and band edges above.", "At a charge of +1, it has 4 O at 2.05 to 2.25 Å. At a charge of +2, with one unpaired electron and 66% of the atoms' spin on one Cu, it has 4 O at 2.00 to 2.04 Å. At a charge of +3, it has 4 O at 1.87 Å.", "At a charge of +3 the defect can capture an electron from the conduction-band bottom, which frees 2.06 eV. The energy that the atoms then give to phonons is too sensitive to the small forces that were left on the initial structure, so it isn't given, and nor is what follows from it. Any error in HSE06's gap passes into these energies.", "Where Cu has a partly filled d or f shell, its levels are less sure, since r²SCAN misplaces such a shell. No search was made for a distortion that traps its electron on the host's atoms, and one so light is taken to stay free.", "With the Fermi level near enough to the valence-band top its energy is below zero, so it would form until it had pushed the Fermi level back.", "No charge more positive than +3 was calculated, though it may reach one, so a level may be missing, and the formation energy too high. Each charge's spin was chosen in PBEsol, at a k-point that splits degenerate levels, so a higher one may be the true one. Only its likeliest places were calculated, so a lower one may have been missed. Only the nearest neighbours are listed, so longer bonds may be left out. In such a compound of W, HSE06's gap may be too wide as well as too narrow, and the levels' depths err with it. The edges' error also passes into the formation energies of charged states, and of those with a shallow or localised carrier.", "At some charges this defect may be lower with a carrier that traps itself beside it, since such a trap wasn't sought at every charge. So the values that this is likeliest to change aren't given, and the others are for the structures that were found."]}, "run_times": {"this_property": ["Our DFT code, HSE06 single point (32 atoms, 3×3×3 k-mesh): 70 s on 16 vCPUs (AMD EPYC).", "Our DFT code, r²SCAN single point with band energies (32 atoms, 54 k-points, bands at 4 k-points): 9 s on 16 vCPUs (AMD EPYC).", "Our DFT code, r²SCAN DFPT Γ-point phonons, permittivity and Born charges with their ground state (32 atoms, 36 k-points, further k-points of its own for the field's response): 3.5 min on 16 vCPUs (AMD EPYC).", "Our DFT code, r²SCAN DFPT Γ-point phonons with their ground state (32 atoms, 128 k-points): 3.9 min on 16 vCPUs (AMD EPYC).", "pydefect, finite-size charge corrections, 19 runs: 2 to 4 s each on 4 vCPUs, summing to 56 s.", "Our DFT code, r²SCAN single point, 4 runs (1 k-point): from 28 s (64 atoms) to 2.2 min (65 atoms, spin-polarised, charged cell) on 4 vCPUs (Intel Xeon), summing to 4.2 min.", "Its runs, timed or not, include those on the perfect crystal, and any on an element, but not those behind its hull of competing phases."]}}